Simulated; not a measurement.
{"formula": "MgMnGa4Se8", "space_group": "P-4", "property": "infrared spectrum", "method": {"name": "r²SCAN+rVV10, from the harmonic vibrations at Γ and the Born charges, with those charges from Berry phases, and with the electronic permittivity in HSE06", "program": "dft", "known_error": "In our tests of r²SCAN on 200 measured infrared and Raman lines of 41 crystals, half of the frequencies were within 1.6% and nine in ten within 7%, soft ones worst, but no intensity was compared with a measurement; none of those tests was on a magnet."}, "notes": ["By symmetry, the optical modes are 7A, seen in Raman spectra alone; and 10B + 11E, seen in both Raman and infrared spectra.", "Only a few kinds of bond are examined in naming a mode's motion, so it may also stretch others.", "The magnetic order has less symmetry than the atoms, and the modes are averaged over its domains, so any splitting that it causes is left out.", "The lines are at their harmonic, transverse frequencies. Stability away from Γ wasn't calculated. Intensities are areas, averaged over directions and for a mole of the formula as it's written. A relative one has the largest as 100, and is null where symmetry forbids the line. Brackets give the direction of the field that is absorbed. Only the main shares of the kinetic energy are given.", "The remaining notes are on the crystal's structure and ground state.", "Without a U, the gap in r²SCAN+rVV10 of a compound with moments on an open d shell can be several times too narrow.", "r²SCAN+rVV10 can choose the wrong magnetic order, or give one to a crystal that really has none."], "caution": "Some of these results are doubtful; see the notes after them.", "structure": {"cell": {"a": 5.685, "c": 10.767}, "sites": [["Mg", "1a", 0, 0, 0], ["Mn", "1d", 0.5, 0.5, 0.5], ["Ga", "1b", 0, 0, 0.5], ["Ga", "1c", 0.5, 0.5, 0], ["Ga", "2g", 0, 0.5, 0.2508], ["Se", "4h", 0.2327, 0.2484, 0.634], ["Se", "4h", 0.2537, 0.73, 0.8636]], "relaxed_in": "r²SCAN+rVV10", "starting_structure": "a calculated one, made by putting other elements into a structure from the Materials Project or the Crystallography Open Database and relaxing it with the learned potential PET-OMat"}, "values": {"infrared_active_lines": 21, "strongest_line_cm-1": 238, "its_intensity_km_per_mol": 671, "total_intensity_km_per_mol": 2935, "highest_polar_longitudinal_frequency_cm-1": 317, "lines": [{"frequency_cm-1": 62, "symmetry": "E (⊥ c)", "relative_intensity": 0, "raman_active": true, "kinetic_energy": "Se 58%, Ga 28%"}, {"frequency_cm-1": 71, "symmetry": "E (⊥ c)", "relative_intensity": 0, "raman_active": true, "kinetic_energy": "Se 55%, Ga 32%"}, {"frequency_cm-1": 78, "symmetry": "B (∥ c)", "relative_intensity": 0, "raman_active": true, "kinetic_energy": "Se 52%, Mn 27%, Ga 16%"}, {"frequency_cm-1": 79, "symmetry": "E (⊥ c)", "relative_intensity": 2, "raman_active": true, "kinetic_energy": "Se 72%, Ga 18%"}, {"frequency_cm-1": 86, "symmetry": "E (⊥ c)", "relative_intensity": 0, "raman_active": true, "kinetic_energy": "Se 77%, Ga 20%"}, {"frequency_cm-1": 90, "symmetry": "B (∥ c)", "relative_intensity": 0, "raman_active": true, "kinetic_energy": "Se 66%, Ga 28%"}, {"frequency_cm-1": 100, "symmetry": "B (∥ c)", "relative_intensity": 2, "raman_active": true, "kinetic_energy": "Se 57%, Ga 23%"}, {"frequency_cm-1": 101, "symmetry": "A", "relative_intensity": null, "raman_active": true, "kinetic_energy": "Se 63%, Ga 37%"}, {"frequency_cm-1": 105, "symmetry": "E (⊥ c)", "relative_intensity": 2, "raman_active": true, "kinetic_energy": "Se 54%, Ga 40%"}, {"frequency_cm-1": 121, "symmetry": "B (∥ c)", "relative_intensity": 10, "raman_active": true, "kinetic_energy": "Se 62%, Ga 36%"}, {"frequency_cm-1": 132, "symmetry": "A", "relative_intensity": null, "raman_active": true, "kinetic_energy": "Se 88%"}, {"frequency_cm-1": 135, "symmetry": "A", "relative_intensity": null, "raman_active": true, "kinetic_energy": "Se 100%"}, {"frequency_cm-1": 179, "symmetry": "B (∥ c)", "relative_intensity": 0, "raman_active": true, "kinetic_energy": "Se 93%"}, {"frequency_cm-1": 181, "symmetry": "A", "relative_intensity": null, "raman_active": true, "kinetic_energy": "Se 100%"}, {"frequency_cm-1": 201, "symmetry": "A", "relative_intensity": null, "raman_active": true, "kinetic_energy": "Se 99%"}, {"frequency_cm-1": 204, "symmetry": "A", "relative_intensity": null, "raman_active": true, "kinetic_energy": "Se 100%", "motion": "stretches Ga–Se"}, {"frequency_cm-1": 212, "symmetry": "E (⊥ c)", "relative_intensity": 26, "raman_active": true, "kinetic_energy": "Mn 60%, Se 34%", "motion": "stretches Mn–Se"}, {"frequency_cm-1": 222, "symmetry": "B (∥ c)", "relative_intensity": 74, "raman_active": true, "kinetic_energy": "Se 56%, Ga 40%", "motion": "stretches Ga–Se"}, {"frequency_cm-1": 226, "symmetry": "B (∥ c)", "relative_intensity": 2, "raman_active": true, "kinetic_energy": "Mn 44%, Se 43%", "motion": "stretches Mn–Se"}, {"frequency_cm-1": 236, "symmetry": "E (⊥ c)", "relative_intensity": 27, "raman_active": true, "kinetic_energy": "Se 51%, Ga 48%", "motion": "stretches Ga–Se"}, {"frequency_cm-1": 238, "symmetry": "E (⊥ c)", "relative_intensity": 100, "raman_active": true, "kinetic_energy": "Se 51%, Ga 48%", "motion": "stretches Ga–Se"}, {"frequency_cm-1": 243, "symmetry": "A", "relative_intensity": null, "raman_active": true, "kinetic_energy": "Se 50%, Ga 50%", "motion": "stretches Ga–Se"}, {"frequency_cm-1": 250, "symmetry": "E (⊥ c)", "relative_intensity": 52, "raman_active": true, "kinetic_energy": "Ga 63%, Se 36%", "motion": "stretches Ga–Se"}, {"frequency_cm-1": 253, "symmetry": "B (∥ c)", "relative_intensity": 32, "raman_active": true, "kinetic_energy": "Ga 58%, Se 41%", "motion": "stretches Ga–Se"}, {"frequency_cm-1": 258, "symmetry": "E (⊥ c)", "relative_intensity": 24, "raman_active": true, "kinetic_energy": "Ga 55%, Se 33%", "motion": "stretches Ga–Se"}, {"frequency_cm-1": 262, "symmetry": "B (∥ c)", "relative_intensity": 2, "raman_active": true, "kinetic_energy": "Se 44%, Ga 42%", "motion": "stretches Ga–Se"}, {"frequency_cm-1": 289, "symmetry": "E (⊥ c)", "relative_intensity": 58, "raman_active": true, "kinetic_energy": "Mg 71%, Se 15%"}, {"frequency_cm-1": 307, "symmetry": "B (∥ c)", "relative_intensity": 23, "raman_active": true, "kinetic_energy": "Mg 66%, Se 21%"}]}, "ground_state": {"method": "r²SCAN+rVV10", "program": "dft", "energy_above_hull_meV_per_atom": 0, "magnetic_order": "antiferromagnetic"}, "notes_on_the_results": {"notes": ["Those differ slightly, which adds to the error of any difference between the runs, and can by itself fail a check.", "The field's k-mesh was a little too coarse. So HSE06's response is corrected by half of the change that PBEsol+U shows from that mesh to a converged one, since HSE06's electronic permittivity changed by about that share in our tests. Uncorrected, the mean electronic permittivity is 5.88. In our tests HSE06's electronic permittivity was 5% below the measured one in MnO, and 7 to 25% below PBEsol+U's in four oxides.", "The Born charges, as means over directions and each element's atoms, are 2.03 for Mg, 1.89 for Mn, 2.61 for Ga and −1.79 for Se. A line's dipole needn't follow from the mean Born charges, since their principal values run from −2.48 to −0.97 for Se."]}, "run_times": {"this_property": ["r²SCAN+rVV10 finite-difference Γ-point phonons with their ground state (28 atoms, 24 k-points, spin-polarised): 22 min on 16 vCPUs (AMD EPYC).", "r²SCAN+rVV10 single point with Berry-phase polarisation, 43 runs (28 atoms, 45 k-points, spin-polarised): 32 to 93 s each on 16 vCPUs, summing to 51 min.", "HSE06 single point (28 atoms, 9 k-points, spin-polarised): 96 s on 16 vCPUs (AMD EPYC).", "HSE06 DFPT permittivity and Born charges with their ground state (28 atoms, 9 k-points, spin-polarised): 57 min on 32 vCPUs (AMD EPYC).", "PBEsol+U single point (28 atoms, 16 k-points, spin-polarised): 33 s on 4 vCPUs (AMD EPYC).", "PBEsol+U single point (28 atoms, 64 k-points, spin-polarised): 37 s on 16 vCPUs (AMD EPYC).", "PBEsol+U single point with band energies, 4 runs (28 atoms, 64 k-points, spin-polarised): from 47 s (bands at 17 k-points) to 79 s (bands at 47 k-points) on 16 vCPUs, summing to 3.9 min.", "PBEsol+U DFPT permittivity and Born charges with their ground state (28 atoms, 9 k-points, spin-polarised): 7.7 min on 16 vCPUs (AMD EPYC).", "PBEsol+U DFPT permittivity and Born charges with their ground state (28 atoms, 24 k-points, further k-points of its own for the field's response, spin-polarised): 4.2 min on 16 vCPUs (AMD EPYC).", "Together these used 55 vCPU-hours."]}}